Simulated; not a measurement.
{"formula": "Li2UHf2Se6", "space_group": "C2/m", "property": "band gap", "method": {"name": "HSE06, without phonons or spin–orbit coupling", "program": "dft", "known_error": "In our tests HSE06 left no gap in two magnets that are measured to have one of about 1 eV or more."}, "notes": ["The calculation keeps the crystal's symmetry, so it could miss a gap that needs orbitals or charges to order, or atoms to pair.", "The remaining notes are on the crystal's structure and ground state.", "A partly filled 5f shell has several states in r²SCAN, and a calculation can end in one that is up to 0.1 eV per atom above the lowest, with another gap and another ranking of the magnetic orders. In our tests, r²SCAN's volumes for metals with moments on uranium ran from 4% too small to 7% too large.", "DFT can miss strong correlation in the 5f bands of uranium, so the real states at the Fermi level may be quite different.", "r²SCAN can give a metal moments that are too large, or that the real one lacks, and can choose the wrong order."], "caution": "The crystal's structure or ground state is in some doubt; see the notes after the results.", "values": {"band_gap_eV": 0.0}, "structure": {"cell": {"a": 6.688, "b": 11.72, "c": 6.911, "beta": 108.96}, "sites": [["Li", "4g", 0, 0.1641, 0], ["U", "2c", 0, 0, 0.5], ["Hf", "4h", 0, 0.3346, 0.5], ["Se", "4i", 0.2732, 0, 0.2505], ["Se", "8j", 0.2427, 0.3213, 0.2538]], "relaxed_in": "r²SCAN", "starting_structure": "a calculated one from the Alexandria database"}, "ground_state": {"method": "r²SCAN", "program": "dft", "energy_above_hull_meV_per_atom": 45, "band_gap_eV": 0.0, "band_gap_with_spin_orbit_eV": 0.0, "magnetic_order": "ferromagnetic", "kind_of_order_is_decided_in_this_method": false}, "notes_on_the_results": {"notes": ["Neither spin has a gap at the Fermi level in HSE06.", "The remaining notes are on the crystal's structure and ground state.", "The ground state's moments on uranium are the spins alone, without the orbital moments that spin–orbit coupling brings. The real moments on uranium, and their order, may be quite different, and in many such metals they vanish.", "The magnetic order is undecided, since the lowest states are too close to rank with confidence."]}, "run_times": {"this_property": ["HSE06 single point with band energies, 4 runs (11 atoms, 4×4×4 k-mesh, bands at 7 k-points, spin-polarised): 16 to 59 min each on 16 vCPUs (Intel Xeon), summing to 2.5 h.", "PBEsol+U single point, 3 runs (11 atoms, 18 k-points, spin-polarised): 16 to 77 s each on 4 vCPUs (Intel Xeon), summing to 2.0 min.", "PBEsol+U search for the lowest filling of the orbitals (11 atoms, 18 k-points, spin-polarised, light settings): 59 s on 4 vCPUs (Intel Xeon).", "Together these used 40 vCPU-hours."]}}